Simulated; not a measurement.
{"material": "ZrO2 with Ge on 18.8% of the cation sites, stress-free", "series": ["Fluorite oxides with 6 Ge on cation sites, in a cell of 32 formula units, stress-free: the host changes", "ZrO2 with 6 X on cation sites, in a cell of 32 formula units, stress-free: the element X changes", "ZrO2 with n Ge on cation sites, in a cell of 32 formula units, stress-free: the number n changes"], "method": "Plane-wave PAW DFT in our DFT code, with static nuclei, in a neutral periodic cell of 32 formula units, Zr26Ge6O64. Structures were searched with the learned potential PET-MAD, which also proposed the steps, and relaxed on r²SCAN+rVV10's forces at the k-point (¼, ¼, ¼). Values in r²SCAN, PBEsol and LDA are each relaxed again in that functional, on its own lattice, and HSE06's are single points on the r²SCAN+rVV10 structures. Energies, gaps and charges are taken on four k-points that include Γ, after a search for lower electronic states, which also tries spin in the main method, and in the others if the gap is narrow. A gap is between the last filled and the first empty level there, a defect's included. The smooth cutoff is centred at 570 eV, or 510 eV in HSE06. The cell's edges are free and its angles held, but for the monoclinic phase's own. The polar phase's long axis is a, its polar and spacer layers alternate along b, and its polar axis is c. Space groups are those of the pure oxides. Each phase was tested for a plateau by relaxing its atoms further, towards 0.001 eV/Å, and then its cell if they moved, and any fall of over 0.5 meV per formula unit was kept. The cations are in one fixed quasi-random arrangement. Coordinations are Hoppe's effective ones, with their weighted bond lengths. The search for the tetragonal phase leans against forms in which Hf and Zr lose their eighth bond, and of two searches for a sevenfold phase, one that keeps it whole is preferred to one that half collapses. Two cells' levels are lined up by the mean electrostatic potential at their O atoms. There is no vibrational, surface or interface energy.", "known_errors": ["The checks against measurements give mean differences, for r²SCAN+rVV10 unless another method is named. Our marks were set beforehand. A value's is in brackets, and changes between compositions or stresses have to be within 50% of their size, with 80% going the right way.", "The polar phase's lattice constants, against measured ones of HfO2 with Ce, Y or Zr and of ZrO2: 0.6% off on 16 values (mark 1%). This met our marks.", "The HSE06 gap, against a film of Hf0.5Zr0.5O2: 6% too high on 1 value (mark 10%). This met our marks.", "The tetragonal phase's energy over the monoclinic's at 0 K, against the heats of that change in hot HfO2 and ZrO2: 28% too high on 2 values (mark 30%); the change is 98% off. This missed our marks.", "Whether the dopants with which one lab found a high remanent polarisation (Y, La, Sr, Ba, Nd, Sm and Er) favour polar over monoclinic HfO2, at 6.25%, more than those with a low one (Al, Ga, In, Mg, Co and Ni): 42 of 42 pairs go the right way. This met our marks. The order within either group wasn't tested.", "Which way HfO2's phases move with more Y, Sr, Ba, Mg or Ce, against experiment: 5 of 6 go the right way. This met our marks. The wrong one is Mg's.", "Other dopants weren't checked, nor the effects of vacancies or strain.", "VASP's r²SCAN+rVV10 differs by 6% on 23 energies (of 36 meV per formula unit on average).", "In undoped crystals, on 33 energies (of 47 meV per formula unit on average), the differences from the RPA are 6% for r²SCAN+rVV10, 33% for r²SCAN, 13% for PBEsol, 35% for LDA and 50% for HSE06.", "A doped cell's stress-free phases are searched twice, the second time harder. So a lower form may remain.", "Another quasi-random arrangement of the dopants changed 84 energies between phases by 24% on average, and 28 meV per formula unit at most."], "doubts": ["Some of these results are doubtful; see the notes after them."], "energy_over_the_monoclinic_phase_meV_per_formula_unit": {"antipolar orthorhombic (Pbca)": {"r²SCAN+rVV10": 86.1, "r²SCAN": 104.8, "PBEsol": 94.3, "LDA": 76.1, "HSE06": 120.1, "methods_agree_on_the_sign": "yes"}, "tetragonal (P4₂/nmc)": {"r²SCAN+rVV10": -23.4, "r²SCAN": -7.4, "PBEsol": -4.9, "LDA": -28.6, "HSE06": 5.6, "methods_agree_on_the_sign": "no"}}, "lowest_of_these": {"r²SCAN+rVV10": "tetragonal", "r²SCAN": "tetragonal", "PBEsol": "tetragonal", "LDA": "tetragonal", "HSE06": "monoclinic"}, "r²SCAN+rVV10_over_the_polar_phase_in_two_other_quasi_random_arrangements_searched_once_meV_per_formula_unit": ["no polar phase was found", "no polar phase was found"], "phases": {"polar orthorhombic (Pca2₁)": {"search": "PET-MAD relaxed 27 starts, of which 0 kept this phase, and r²SCAN+rVV10 refined 2.", "not_found": "In r²SCAN+rVV10 it relaxed to a structure nearer to the tetragonal phase. It ended 0.30 Å rms from the pure tetragonal phase, with 2 atoms over 0.7 Å from its sites, and 11% of the way to the polar phase. That end lies at -10.6 meV per formula unit from the monoclinic phase."}, "monoclinic (P2₁/c)": {"search": "PET-MAD relaxed 67 starts, of which 67 kept this phase, and r²SCAN+rVV10 refined 5.", "r²SCAN+rVV10": {"a_b_c_A": [5.378, 5.078, 5.058], "angles_deg": [90.0, 90.0, 97.4], "volume_per_cation_site_A3": 34.25, "by_element": {"Ge": {"coordination": 5.0, "bond_A": 1.879, "bader_charge_e": 2.51}, "Zr": {"coordination": 6.2, "bond_A": 2.115, "bader_charge_e": 2.68}, "O": {"coordination": 2.8, "bond_A": 2.054, "bader_charge_e": -1.33}}}, "r²SCAN": {"a_b_c_A": [5.398, 5.094, 5.077], "angles_deg": [90.0, 90.0, 97.7]}, "PBEsol": {"a_b_c_A": [5.361, 5.077, 5.071], "angles_deg": [90.0, 90.0, 98.0]}, "LDA": {"a_b_c_A": [5.306, 5.037, 5.032], "angles_deg": [90.0, 90.0, 97.8]}, "gap_eV": {"r²SCAN+rVV10": 4.08, "r²SCAN": 4.07, "PBEsol": 3.38, "LDA": 3.42, "HSE06": 5.21}}, "antipolar orthorhombic (Pbca)": {"search": "PET-MAD relaxed 91 starts, of which 87 kept this phase, and r²SCAN+rVV10 refined 6.", "r²SCAN+rVV10": {"a_b_c_A": [5.173, 5.011, 5.08], "volume_per_cation_site_A3": 32.92, "by_element": {"Ge": {"coordination": 5.3, "bond_A": 1.888, "bader_charge_e": 2.52}, "Zr": {"coordination": 6.6, "bond_A": 2.143, "bader_charge_e": 2.69}, "O": {"coordination": 3.0, "bond_A": 2.074, "bader_charge_e": -1.33}}}, "r²SCAN": {"a_b_c_A": [5.185, 5.024, 5.094]}, "PBEsol": {"a_b_c_A": [5.169, 5.005, 5.071]}, "LDA": {"a_b_c_A": [5.127, 4.967, 5.031]}, "gap_eV": {"r²SCAN+rVV10": 3.67, "r²SCAN": 3.68, "PBEsol": 3.09, "LDA": 3.13, "HSE06": 4.79}}, "tetragonal (P4₂/nmc)": {"search": "PET-MAD relaxed 51 starts, of which 51 kept this phase, and r²SCAN+rVV10 refined 9.", "r²SCAN+rVV10": {"a_b_c_A": [5.237, 5.023, 5.022], "volume_per_cation_site_A3": 33.03, "by_element": {"Ge": {"coordination": 4.5, "bond_A": 1.836, "bader_charge_e": 2.5}, "Zr": {"coordination": 6.4, "bond_A": 2.133, "bader_charge_e": 2.69}, "O": {"coordination": 2.7, "bond_A": 2.042, "bader_charge_e": -1.33}}, "rms_shift_from_the_pure_phase_A": 0.26, "share_of_Hf_and_Zr_with_eight_bonds_of_those_that_vacancies_allow": 0.85}, "r²SCAN": {"a_b_c_A": [5.274, 5.028, 5.045]}, "PBEsol": {"a_b_c_A": [5.218, 5.017, 5.017]}, "LDA": {"a_b_c_A": [5.155, 4.981, 4.981]}, "gap_eV": {"r²SCAN+rVV10": 3.98, "r²SCAN": 4.0, "PBEsol": 3.35, "LDA": 3.38, "HSE06": 5.1}}, "non-polar orthorhombic (Pbcn)": {"search": "PET-MAD relaxed 27 starts, of which 0 kept this phase, and r²SCAN+rVV10 refined 2.", "not_found": "In r²SCAN+rVV10 it relaxed to a structure nearer to the tetragonal phase. It ended 0.30 Å rms from the pure tetragonal phase, with 0 atoms over 0.7 Å from its sites, and 19% of the way to the polar phase. That end lies at -11.8 meV per formula unit from the monoclinic phase."}}, "r²SCAN+rVV10_structure_of_the_polar_start's_end": {"cell_A": [[10.426, 0.0, 0.0], [0.0, 10.048, 0.0], [0.0, 0.0, 10.098]], "fractional_positions": {"Ge": "0.0031 0.0063 0.0123; 0.2325 0.5111 0.2542; 0.5240 0.2626 0.2890; 0.5127 0.4870 0.5192; 0.4790 0.7595 0.7880; 0.7480 0.4924 0.2667", "Zr": "0.9991 0.9963 0.5086; 0.0016 0.2472 0.2601; 0.9991 0.2496 0.7670; 0.9964 0.5118 0.0155; 0.9916 0.5038 0.5124; 0.9999 0.7673 0.2565; 0.0113 0.7570 0.7663; 0.2657 0.0204 0.2860; 0.2610 0.0096 0.7786; 0.2455 0.2687 0.0263; 0.2415 0.2636 0.5127; 0.2503 0.4952 0.7561; 0.2579 0.7616 0.0145; 0.2408 0.7445 0.5082; 0.5091 0.0127 0.0398; 0.5001 0.9884 0.5379; 0.4972 0.2590 0.7756; 0.5017 0.5009 0.0226; 0.4840 0.7397 0.2778; 0.7367 0.9829 0.2834; 0.7521 0.9942 0.7780; 0.7471 0.2487 0.0148; 0.7596 0.2417 0.5144; 0.7566 0.5094 0.7744; 0.7465 0.7510 0.0322; 0.7435 0.7352 0.5325", "O": "0.1689 0.1483 0.1682; 0.1038 0.1401 0.4046; 0.1581 0.1327 0.6597; 0.0968 0.1115 0.9074; 0.0875 0.3790 0.1304; 0.1604 0.4009 0.3718; 0.0984 0.3783 0.6287; 0.1455 0.3637 0.8790; 0.1517 0.6328 0.1522; 0.0747 0.6481 0.4054; 0.1444 0.6288 0.6481; 0.1086 0.6222 0.8971; 0.0923 0.8896 0.1105; 0.1431 0.8840 0.3722; 0.1035 0.8729 0.6230; 0.1680 0.8579 0.8655; 0.4225 0.1463 0.1949; 0.3465 0.1037 0.4521; 0.4286 0.0867 0.6956; 0.3473 0.1225 0.9320; 0.3314 0.4202 0.1438; 0.4237 0.3609 0.4046; 0.3373 0.3308 0.6703; 0.3932 0.3829 0.9026; 0.4145 0.6594 0.1053; 0.3182 0.6300 0.3479; 0.3832 0.5717 0.5987; 0.3548 0.6434 0.8535; 0.3452 0.8994 0.1452; 0.3918 0.8643 0.4053; 0.3559 0.8443 0.6588; 0.4185 0.8782 0.9059; 0.6723 0.1054 0.1368; 0.5972 0.1309 0.3904; 0.6638 0.0948 0.6269; 0.5982 0.1407 0.9028; 0.5757 0.3451 0.1357; 0.6687 0.3697 0.3666; 0.5850 0.3484 0.6134; 0.6428 0.3908 0.8915; 0.6570 0.5959 0.1532; 0.5686 0.6074 0.4004; 0.6468 0.5864 0.6278; 0.5959 0.6518 0.8897; 0.5966 0.8624 0.1644; 0.6382 0.8688 0.4212; 0.5971 0.8402 0.6794; 0.6685 0.9051 0.9328; 0.9212 0.1310 0.1070; 0.8553 0.1156 0.3724; 0.9099 0.1305 0.6234; 0.8404 0.1516 0.8633; 0.8367 0.3818 0.1603; 0.9160 0.3512 0.4107; 0.8428 0.3708 0.6532; 0.8953 0.3867 0.8997; 0.9027 0.6379 0.1355; 0.8243 0.5976 0.3853; 0.8948 0.6262 0.6411; 0.8528 0.6466 0.8884; 0.8464 0.8761 0.1566; 0.8884 0.8595 0.4034; 0.8505 0.8682 0.6546; 0.9191 0.9014 0.8993"}}, "notes_on_the_results": {"doubts": ["The cell that is listed as the monoclinic phase is strongly distorted, and lies 36% of the way to the tetragonal phase."]}, "run_times": ["one phase's search with PET-MAD, and its r²SCAN+rVV10 relaxations in our DFT code, 15 runs (96 atoms): 240 to 719 s each on 4 vCPUs (AMD EPYC).", "one phase's search with PET-MAD, and its r²SCAN+rVV10 relaxations in our DFT code, 5 runs (96 atoms): 372 to 556 s each on 8 vCPUs (AMD EPYC).", "tighter r²SCAN+rVV10 relaxations of the phases in our DFT code, 7 runs (96 atoms): 75 to 178 s each on 8 vCPUs (Intel Xeon).", "r²SCAN+rVV10 single points in our DFT code, with a search for lower electronic states and Bader charges (96 atoms): 517 s on 8 vCPUs (AMD EPYC).", "the phases, bands and saddle relaxed again in r²SCAN, in our DFT code, with steps from PET-MAD (96 atoms): 151 s on 4 vCPUs (AMD EPYC).", "tighter r²SCAN relaxations of the phases in our DFT code (96 atoms): 316 s on 8 vCPUs (AMD EPYC).", "r²SCAN single points in our DFT code, with a search for lower electronic states (96 atoms): 130 s on 16 vCPUs (Intel Xeon).", "the phases, bands and saddle relaxed again in PBEsol, in our DFT code, with steps from PET-MAD (96 atoms): 153 s on 4 vCPUs (AMD EPYC).", "tighter PBEsol relaxations of the phases in our DFT code (96 atoms): 192 s on 8 vCPUs (AMD EPYC).", "PBEsol single points in our DFT code, with a search for lower electronic states (96 atoms): 35 s on 8 vCPUs (AMD EPYC).", "the phases, bands and saddle relaxed again in LDA, in our DFT code, with steps from PET-MAD (96 atoms): 157 s on 4 vCPUs (AMD EPYC).", "tighter LDA relaxations of the phases in our DFT code (96 atoms): 162 s on 8 vCPUs (AMD EPYC).", "LDA single points in our DFT code, with a search for lower electronic states (96 atoms): 35 s on 8 vCPUs (AMD EPYC).", "HSE06 single points in our DFT code, with a search for lower electronic states (96 atoms): 30 s on one H200."]}